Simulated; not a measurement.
{"formula": "SrMgBe2F8", "space_group": "C2/m", "property": "effective masses", "method": {"name": "r²SCAN without spin–orbit coupling or phonons, as the bare bands' conductivity masses, averaged over each edge's carriers at 300 K", "program": "The DFT code and BoltzTraP2 26.3.1", "known_error": "We have no test on bands as narrow as its holes', whose masses depend strongly on the functional, and whose real carriers often hop as small polarons, while in our tests the electrons' masses of 12 semiconductors were 8% off HSE06's."}, "notes": ["A carrier's mass is the harmonic mean over directions.", "The distance to the next band is the least at one k-point, among the states within 0.1 eV of the edge.", "Values are capped at 50 mₑ. A heavier mass is only rough, and the interpolation's noise can make it far too light.", "The remaining notes are on the crystal's structure and ground state.", "The gap of a halide in r²SCAN is typically 25 to 35% too narrow, by our tests."], "structure": {"cell": {"a": 7.923, "b": 5.241, "c": 7.208, "beta": 93.43}, "sites": [["Sr", "2a", 0, 0, 0], ["Mg", "2c", 0, 0, 0.5], ["Be", "4i", 0.3706, 0, 0.7197], ["F", "4i", 0.2384, 0, 0.5606], ["F", "4i", 0.3029, 0, 0.9181], ["F", "8j", 0.0191, 0.2538, 0.2925]], "relaxed_in": "r²SCAN", "starting_structure": "a calculated one from the Alexandria database"}, "values": {"electron_mass_mₑ": 0.62, "electron_masses_by_direction_mₑ": {"along b": 0.57, "at 8° from the normal to the bc plane": 0.61, "at 8° from c": 0.7}, "electron_density_of_states_mass_mₑ": 0.62, "effective_density_of_conduction_states_at_300_K_per_cm3": 1.2e+19, "conduction_bottom_at": "Γ", "distance_to_the_next_conduction_band_eV": 1.93, "hole_mass_mₑ": 4.1, "hole_masses_by_direction_mₑ": {"along b": 1.9, "along a": 5.3, "normal to the ab plane": "over 50"}, "hole_density_of_states_mass_mₑ": 6.6, "effective_density_of_valence_states_at_300_K_per_cm3": 4.2e+20, "valence_top_at": "Γ", "distance_to_the_next_valence_band_eV": 0.34}, "ground_state": {"method": "r²SCAN", "program": "dft", "energy_above_hull_meV_per_atom": 31, "magnetic_order": "none"}, "notes_on_the_results": {"notes": ["Holes, whose edge lies at Γ: 1.88 mₑ along b, 5.26 along a and 1500 normal to the ab plane, with a harmonic mean of 4.15. Their density-of-states mass, with all bands and valleys, is 6.56 mₑ. At the edge's own wavevector, the next band lies 0.49 eV lower. Among the states within 0.1 eV of the edge, that vertical distance falls to about 0.34 eV."]}, "run_times": {"this_property": ["r²SCAN single point with band energies, 2 runs (12 atoms, 64 k-points): 7 s (bands at 1 k-point) and 14 s (bands at 105 k-points) on 4 vCPUs (Intel Xeon).", "r²SCAN single point with band energies, 4 runs (12 atoms, 64 k-points): from 6 s (bands at 170 k-points) to 12 s (bands at 320 k-points) on 16 vCPUs (Intel Xeon), summing to 34 s.", "BoltzTraP2, band interpolation and Boltzmann transport (12 atoms, 3 bands, 530 irreducible k-points): 8 s on 4 vCPUs (Intel Xeon).", "Together these used 11 vCPU-minutes."]}}